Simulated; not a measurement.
{"formula": "Ti3Ir2CuGa2Al", "space_group": "Amm2", "property": "electric field gradients and quadrupole couplings", "method": {"name": "r²SCAN", "program": "dft", "known_error": "These runs use the DFT code's usual PAW data, as the ground state did."}, "notes": ["The gradients are for atoms at rest. Vzz is the tensor's principal value of largest size. A coupling is the size of eQVzz/h, for the isotope's tabulated quadrupole moment Q (Stone, IAEA, INDC(NDS)-0833, 2021). A site's number counts its element's sites in the structure's order.", "Spin–orbit coupling is left out, which can move the gradients at and beside Ir. In our tests it moved some heavy elements' by next to nothing, and Bi's in Bi₂Se₃ by over half.", "The gradients are those of the magnetic state, whose order, uneven filling of the orbitals or slight distortion can give a site a gradient or an asymmetry that the structure's symmetry forbids. Where it makes a site's atoms differ, the largest is given. An NQR line leaves out the hyperfine field of that order, which would split it."], "caution": "Some of these results are doubtful; see the notes after them.", "values": {"sites": {"Ti1": {"Vzz_1e21_V_per_m2": 3.9, "asymmetry": 0.0, "isotope": "49Ti", "quadrupole_coupling_size_MHz": 23.3, "highest_NQR_line_MHz": 5.0}, "Ti2": {"Vzz_1e21_V_per_m2": 4.82, "asymmetry": 0.15, "isotope": "49Ti", "quadrupole_coupling_size_MHz": 28.8, "highest_NQR_line_MHz": 6.15}, "Ir": {"Vzz_1e21_V_per_m2": 18.0, "asymmetry": 0.35, "Vzz_axis": "along a", "isotope": "191Ir", "quadrupole_coupling_size_MHz": 355, "highest_NQR_line_MHz": 181}, "Cu": {"Vzz_1e21_V_per_m2": 1.88, "asymmetry": 0.33, "isotope": "63Cu", "quadrupole_coupling_size_MHz": 9.98, "highest_NQR_line_MHz": 5.08}, "Ga": {"Vzz_1e21_V_per_m2": 6.21, "asymmetry": 0.64, "isotope": "69Ga", "quadrupole_coupling_size_MHz": 25.7, "highest_NQR_line_MHz": 13.7}, "Al": {"Vzz_1e21_V_per_m2": 1.95, "asymmetry": 0.7, "isotope": "27Al", "quadrupole_coupling_size_MHz": 6.9, "highest_NQR_line_MHz": 1.92}}}, "structure": {"cell": {"a": 2.973, "b": 12.446, "c": 7.174}, "sites": [["Ti", "2a", 0, 0, 0], ["Ti", "4d", 0, 0.1933, 0.4288], ["Ir", "4e", 0.5, 0.1629, 0.1196], ["Cu", "2a", 0, 0, 0.6197], ["Ga", "4e", 0.5, 0.1399, 0.755], ["Al", "2b", 0.5, 0, 0.3437]], "relaxed_in": "r²SCAN", "starting_structure": "a calculated one from the Open Quantum Materials Database"}, "ground_state": {"method": "r²SCAN", "program": "dft", "energy_above_hull_meV_per_atom": 6, "magnetic_order": "antiferromagnetic"}, "notes_on_the_results": {"notes": ["By Löwdin's projections in the DFT code, Ir's d orbitals hold 7.99 electrons, and dxy + dx²−y² − (dxz + dyz)/2 − dz² is +0.11, with z along the axis of Vzz. These counts move charge from anions to cations, so they compare only between sites with like neighbours, and to about 0.03 electron. A positive imbalance makes Vzz more positive, but uneven p orbitals, which aren't counted, often outweigh it.", "The gradient at Ir is less sure than the known error says.", "At Ti1, Ti2, Cu, Ga and Al, a coarser mesh of k-points may change the gradient by up to a quarter, or by 0.04 × 10²¹ V/m² where it is small.", "The remaining notes are on the crystal's structure and ground state.", "Only some starts reach its moments, and DFT often gives such a metal moments that the real one lacks, so this one's may not be real."]}, "run_times": {"this_property": ["r²SCAN single point with electric field gradients (9 atoms, 3,072 k-points, spin-polarised): 2.7 min on 16 vCPUs (Intel Xeon).", "r²SCAN single point with electric field gradients on a coarser k-mesh as a check (9 atoms, 1,440 k-points, spin-polarised): 5.5 min on 16 vCPUs (Intel Xeon).", "r²SCAN single point (9 atoms, 660 k-points, spin-polarised): 96 s on 16 vCPUs (AMD EPYC).", "Together these used 2.6 vCPU-hours."]}}